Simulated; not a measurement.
{"formula": "Sn7GeO16", "space_group": "Immm", "property": "point defect", "of": {"defect": "interstitial H"}, "method": {"name": "DD-RSH-CAM supercell at one k-point, with the atoms held where r²SCAN left them after a search in PBEsol, and corrected for its size", "program": "VASP 6.6.1, with our DFT code for the band gap and the permittivities, and pydefect 0.10.1 for the correction", "known_error": "Hydrogen's levels were 0.13 eV from measured ones on average in eight semiconductors."}, "notes": ["Charges from +1 to −1 were calculated, in a supercell of 120 atoms whose images lie 12.3 Å apart. There, at one mean-value k-point, away from Γ, VASP relaxed ten defect structures with PBEsol, and then, with r²SCAN, the best at each charge that the defect held. A relaxation stops, often at its first step in the second functional, once it is predicted to gain under 4 meV more in the first or 8 meV in the second, and that gain is counted. One that runs out of steps may have up to 50 meV left. The size correction (after Kumagai and Oba) uses a static permittivity of 9.9 to 13.1 by axis.", "Only its likeliest places were calculated, so a lower one may have been missed. Only the nearest neighbours are listed, so longer bonds may be left out.", "The remaining notes are on the crystal's structure and ground state.", "The gap of an oxide of Zn, Cd, In or tetravalent Sn in r²SCAN is often half the real one."], "caution": "Some of these results are doubtful; see the notes after them.", "values": {"host_band_gap_eV": 4.15, "stable_charges": [1, 0], "transition_levels": [{"charges": "+1/0", "above_valence_band_eV": 4.13, "below_conduction_band_eV": 0.02, "kind": "shallow donor"}]}, "structure": {"cell": {"a": 6.671, "b": 6.682, "c": 12.634}, "sites": [["Sn", "2a", 0, 0, 0], ["Sn", "4i", 0, 0, 0.2544], ["Sn", "4j", 0.5, 0, 0.1233], ["Sn", "4j", 0.5, 0, 0.3765], ["Ge", "2c", 0.5, 0.5, 0], ["O", "4e", 0.3035, 0, 0], ["O", "4f", 0.2051, 0.5, 0], ["O", "8l", 0, 0.1872, 0.3849], ["O", "8l", 0, 0.1944, 0.1268], ["O", "8m", 0.3064, 0, 0.2491]], "relaxed_in": "r²SCAN", "starting_structure": "an ordered model of a disordered alloy, made by putting other elements into a structure from the Materials Project or the Crystallography Open Database and relaxing it with the learned potential PET-OMat"}, "ground_state": {"method": "r²SCAN", "program": "our DFT code", "energy_above_hull_meV_per_atom": 20, "magnetic_order": "none"}, "notes_on_the_results": {"notes": ["VASP then ran DD-RSH-CAM on two of the defect's structures and on the perfect cell, with the atoms held. Those are the states that were stable in r²SCAN or might become so, and the hybrid hasn't tested any other charge. The valence-band top is the perfect cell's highest level, moved by r²SCAN's step from its k-point to the true top, and the gap of 4.1 eV is DD-RSH-CAM's by our DFT code. These values leave out spin–orbit coupling, which hardly changes the ground state's gap. DD-RSH-CAM's share of exact exchange falls from 100% at short range to 24% at long range, which is the inverse of the crystal's electronic permittivity, and is half way between at 0.3 Å.", "As the Fermi level rises through the gap, the defect's charge goes from +1 to 0. (+1/0) is shallow: no deeper state of its electron was found, and a hydrogen-like model with a calculated band mass of 0.23 free-electron masses binds it by roughly 0.022 eV. No negative state was found to be stable in the gap.", "Counting from the valence-band top, the study from r²SCAN's energies, in HSE06's gap of 2.8 eV, has (+1/0) shallow, about 0.022 eV from the conduction-band bottom by a hydrogen-like model.", "At a charge of +1, it has 1 O at 0.99 Å.", "In DD-RSH-CAM some of the charge is in a band at a charge of 0, so that state is left out.", "These further numbers aren't settled. A state at a charge of 0 isn't counted, since some of the charge is in a band. If it is counted, then by DD-RSH-CAM's own states, at +1 and 0, (+1/0) lies 0.24 eV inside the conduction band. The energy of so spread an electron depends on the cell. At its one k-point, the perfect crystal's lowest empty level lies 0.74 eV above the conduction-band bottom, and the electron gains up to 0.38 eV by exchange with itself.", "A shallow level's depth isn't the hybrid's own, since the model takes its mass and permittivity from the study in r²SCAN. In our tests on nine oxides of Zn, Cd or main-group metals, DD-RSH-CAM's gap was always wider than the measured one, by 0.7 eV on average. So this gap may be too wide, and levels may lie nearer one edge or both than is given."]}, "run_times": {"this_property": ["Our DFT code, r²SCAN DFPT permittivity and Born charges with their ground state (24 atoms, 72 k-points, further k-points of its own for the field's response): 55 s on 16 vCPUs (AMD EPYC).", "Our DFT code, RPA@r²SCAN dielectric matrix at one q-point with its ground state (24 atoms, 4 k-points, 1,175 empty bands, 150 eV screening cutoff): 49 s on 16 vCPUs (AMD EPYC).", "Our DFT code, DD-RSH-CAM single point (24 atoms, 32 k-points): 72 s on 16 vCPUs (AMD EPYC).", "Our DFT code, r²SCAN single point (24 atoms, 32 k-points): 11 s on 4 vCPUs (AMD EPYC).", "Our DFT code, HSE06 single point (24 atoms, 32 k-points): 51 s on 16 vCPUs (AMD EPYC).", "Our DFT code, r²SCAN single point with band energies (24 atoms, 75 k-points, bands at 4 k-points): 14 s on 4 vCPUs (AMD EPYC).", "Our DFT code, r²SCAN DFPT Γ-point phonons, permittivity and Born charges with their ground state (24 atoms, 72 k-points, further k-points of its own for the field's response): 2.2 min on 16 vCPUs (AMD EPYC).", "pydefect, finite-size charge corrections, 11 runs: 2 to 4 s each on 4 vCPUs (AMD EPYC), summing to 35 s.", "Its runs, timed or not, include those on the perfect crystal, and the semilocal search for the defect's structures."]}}